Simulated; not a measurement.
{"formula": "CaNiIn", "space_group": "Pnma", "property": "relaxed structure and formation energy", "method": {"name": "r²SCAN", "program": "dft", "known_error": "On alloys and other crystals with few anions or none in our tests, it missed measured formation enthalpies by 0.05 eV per atom and volumes by 1.5% on average. Its competing phases and elements may have used any of our builds. Put on one zero, their energies agreed within 0.13 meV per atom in nine of ten, but about one magnetic run in fifty ended in another state."}, "notes": ["A learned potential took the relaxation's first steps, and DFT finished it. No distortion of lower symmetry was looked for, except any that an order of spins or orbitals brings, so the crystal may be unstable against one.", "The hull is built from a list of measured and predicted phases of these elements, in the same method. Most of those were relaxed by a learned potential and then loosely by DFT, which in a few left the potential's cell as it was.", "In our tests the cohesive energies of 22 transition metals missed by 0.4 eV per atom on average, and a compound carries its elements' errors in proportion.", "The states at the Fermi level are averaged over about 0.1 eV.", "The formation energy is relative to fcc Ca, ferromagnetic fcc Ni and tetragonal In.", "Our list of phases has no other structure of this formula, so none was compared."], "structure": {"cell": {"a": 7.183, "b": 4.304, "c": 8.096}, "sites": [["Ca", "4c", 0.0278, 0.25, 0.1773], ["Ni", "4c", 0.281, 0.25, 0.8748], ["In", "4c", 0.1501, 0.25, 0.5634]], "relaxed_in": "r²SCAN", "before_relaxation": {"source": "a calculated one from the Alexandria database", "space_group": "Pnma", "cell": {"a": 7.208, "b": 4.388, "c": 8.132}, "sites": [["Ca", "4c", 0.027, 0.25, 0.1782], ["Ni", "4c", 0.28, 0.25, 0.8773], ["In", "4c", 0.1524, 0.25, 0.5644]]}}, "values": {"formation_energy_eV_per_atom": -0.343, "energy_above_hull_meV_per_atom": 47, "cohesive_energy_eV_per_atom": 3.39, "band_gap_eV": 0.0, "states_at_fermi_level_per_eV_per_atom": 0.55, "unenhanced_sommerfeld_coefficient_mJ_per_K2_per_mol_of_atoms": 1.31, "density_g_per_cm3": 5.67, "volume_Å3_per_atom": 20.86, "magnetic_order": "none", "dimensions_of_bonding": 3, "is_polar": false, "nearest_neighbours_Å": {"Ni–In": 2.68, "Ca–Ni": 3.01}, "neighbours": {"Ca": "5 Ni (2 at 3.01, 1 at 3.05 and 2 at 3.12 Å), 6 In at 3.25 to 3.34 Å and 2 Ca at 3.61 Å", "Ni": "4 In (2 at 2.68, 1 at 2.69 and 1 at 2.70 Å) and 5 Ca (2 at 3.01, 1 at 3.05 and 2 at 3.12 Å)", "In": "4 Ni (2 at 2.68, 1 at 2.69 and 1 at 2.70 Å), 2 In at 3.22 Å and 6 Ca at 3.25 to 3.34 Å [distorted cuboctahedron]"}, "lowest_mixture_of_other_formulas": [{"formula": "CaIn", "space_group": "I4/mmm", "share_of_atoms": 0.667, "formation_energy_eV_per_atom": -0.586, "structure_is_from": "the Materials Project"}, {"formula": "Ni", "share_of_atoms": 0.333}], "energy_above_that_mixture_meV_per_atom": 47}, "notes_on_the_results": {"notes": ["The relaxed crystal is itself among the listed phases, one built by analogy with a form of CaPdIn.", "No lower state came from starting with parallel or opposed spins."]}, "run_times": {"relaxation_and_ground_state": ["The learned potential PET-OMat, first guess at the structure, which DFT may not use (12 atoms): 8 s on 4 vCPUs (Intel Xeon).", "r²SCAN single point, 8 runs (12 atoms): from 18 s (160 k-points, light settings) to 57 s (144 k-points, spin-polarised, light settings) on 4 vCPUs (Intel Xeon), summing to 4.7 min.", "r²SCAN single point, 4 runs: from 10 s (12 atoms, 360 k-points) to 20 s (24 atoms, 80 k-points, spin-polarised, light settings) on 16 vCPUs (AMD EPYC), summing to 57 s.", "r²SCAN relaxation, 2 runs (12 atoms, 5 steps): 10 s (160 k-points) and 22 s (360 k-points) on 16 vCPUs (AMD EPYC).", "r²SCAN single point with band energies (12 atoms, 200 k-points, bands at 170 k-points): 14 s on 16 vCPUs (AMD EPYC).", "Together these used 47 vCPU-minutes."]}}